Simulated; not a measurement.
{"formula": "ZrTaMnRu", "space_group": "P4mm", "property": "Bader charges", "method": {"name": "r²SCAN, with Bader's analysis of the density", "program": "our DFT code", "known_error": "In our tests on over 100 crystals, our DFT code's and VASP's mean charges of an element differed by 0.01 e in the median, and by about 0.3 e at most, in perchlorates, where our DFT code's match a calculation with all the electrons."}, "notes": ["A Bader charge is not an oxidation state: in a salt it's usually smaller, and in an alloy it also counts how the atoms share the space.", "Our own script averages the atoms' charges, and gives any maximum of the density on a bond between two like atoms of a non-metal or metalloid to those atoms.", "Electrons between the atoms, as in an electride, count as an atom's unless the density has a maximum there.", "The values leave out spin–orbit coupling."], "values": {"mean_charges_e": {"Zr": 1.38, "Ta": 0.94, "Mn": -0.88, "Ru": -1.44}, "mean_basin_volumes_Å3": {"Zr": 13.3, "Ta": 14.5, "Mn": 15.5, "Ru": 19.8}}, "structure": {"cell": {"a": 3.146, "c": 6.364}, "sites": [["Zr", "1a", 0, 0, 0], ["Ta", "1a", 0, 0, 0.4831], ["Mn", "1b", 0.5, 0.5, 0.257], ["Ru", "1b", 0.5, 0.5, 0.7309]], "relaxed_in": "r²SCAN", "starting_structure": "a calculated one from the Alexandria database"}, "ground_state": {"method": "r²SCAN", "program": "our DFT code", "energy_above_hull_meV_per_atom": 96, "magnetic_order": "none"}, "run_times": {"this_property": ["Our DFT code, r²SCAN single point with Bader charges (4 atoms, 3,150 k-points): 23 s on 4 vCPUs (AMD EPYC)."]}}